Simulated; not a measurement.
{"formula": "Cs3PtH5", "space_group": "P4/mbm", "property": "Seebeck coefficient against doping and temperature", "of": {"carriers": "electrons"}, "method": {"name": "Boltzmann equation at a constant relaxation time, on r²SCAN's bands with spin–orbit coupling", "program": "The DFT code and BoltzTraP2 26.3.1", "known_error": "In our only tests with gaps over 1 eV in r²SCAN, on three oxides and TiCoSb, whose gaps reach 2.2 eV, it fell short of all 14 measured coefficients, typically by a third. Our checks add no k-points between the lines that a note describes, so a value can occasionally be off by several times what they show, above all where many bands cross near an edge, as in a supercell."}, "notes": ["Each mass is that of one parabolic band with as many electrons and the same conductivity or Seebeck coefficient.", "The values without an axis are for grains of all orientations side by side.", "While one sign of carrier conducts, the coefficient depends on how the relaxation time changes with energy, and not on its length. The second set of values has scattering in proportion to the density of states, which in doped crystals missed measurements by more, nearly always falling short, and sometimes had the wrong sign.", "The highest power factor is sought among the dopings of 10¹⁷ to 10²¹ per cm³ that give the coefficient the carriers' own sign, and leave the Fermi level within 0.5 eV of the gap.", "Doping only moves the Fermi level in the static crystal's bands, which is crude at 10²¹ per cm³. Phonon drag and polarons are left out, and whether the crystal can be so doped or so heated isn't calculated.", "The remaining notes are on the crystal's structure and ground state.", "The gap in r²SCAN is typically 20 to 30% too narrow, by our tests."], "values": {"net_doping_per_cm3": [1e+18, 1e+19, 1e+20, 1e+21], "seebeck_coefficient_microvolt_per_K": {"300 K": [-546, -349, -162, -45], "600 K": [-633, -435, -241, -81], "900 K": [-681, -483, -287, -106]}, "seebeck_coefficient_with_scattering_by_density_of_states_microvolt_per_K": {"300 K": [-507, -310, -128, -18], "600 K": [-587, -389, -196, -48], "900 K": [-634, -436, -240, -72]}, "seebeck_coefficient_by_axis_microvolt_per_K": {"a": {"300 K": [-545, -348, -161, -41], "600 K": [-629, -431, -237, -74], "900 K": [-674, -476, -280, -98]}, "c": {"300 K": [-548, -350, -164, -50], "600 K": [-637, -440, -246, -89], "900 K": [-689, -491, -295, -116]}}, "conductivity_over_relaxation_time_1e18_per_ohm_m_s": {"300 K": [0.032, 0.32, 3.2, 29], "600 K": [0.031, 0.31, 3.1, 27], "900 K": [0.029, 0.29, 2.9, 26]}, "conductivity_over_relaxation_time_by_axis_1e18_per_ohm_m_s": {"a": {"300 K": [0.028, 0.28, 2.8, 24], "600 K": [0.027, 0.27, 2.6, 22], "900 K": [0.024, 0.24, 2.4, 20]}, "c": {"300 K": [0.041, 0.41, 4.1, 39], "600 K": [0.04, 0.4, 4.0, 38], "900 K": [0.039, 0.39, 3.9, 36]}}, "fermi_level_above_the_conduction_band_bottom_eV": {"300 K": [-0.1, -0.04, 0.04, 0.23], "600 K": [-0.25, -0.13, 0.0, 0.22], "900 K": [-0.43, -0.25, -0.06, 0.2]}, "conductivity_mass_in_electron_masses": {"300 K": [0.88, 0.88, 0.88, 0.98], "600 K": [0.91, 0.91, 0.91, 1.0], "900 K": [0.96, 0.96, 0.97, 1.1]}, "seebeck_mass_in_electron_masses": {"300 K": [1.5, 1.5, 1.5, 1.5], "600 K": [1.5, 1.5, 1.5, 1.4], "900 K": [1.4, 1.4, 1.4, 1.3]}, "highest_power_factor_over_relaxation_time_1e10_W_per_m_K2_s": {"300 K": 8.6, "600 K": 22, "900 K": 34}, "doping_at_that_power_factor_per_cm3": {"300 K": 1e+20, "600 K": 4e+20, "900 K": 5e+20}, "seebeck_coefficient_at_that_power_factor_microvolt_per_K": {"300 K": -136, "600 K": -145, "900 K": -163}, "gap_of_these_bands_eV": 2.42}, "structure": {"cell": {"a": 8.142, "c": 6.247}, "sites": [["Cs", "2a", 0, 0, 0], ["Cs", "4h", 0.1842, 0.6842, 0.5], ["Pt", "2d", 0, 0.5, 0], ["H", "2b", 0, 0, 0.5], ["H", "8k", 0.3974, 0.8974, 0.1844]], "relaxed_in": "r²SCAN", "starting_structure": "a calculated one from the Materials Project"}, "ground_state": {"method": "r²SCAN", "program": "dft", "energy_above_hull_meV_per_atom": 3, "magnetic_order": "none"}, "notes_on_the_results": {"notes": ["The bands have a gap of 2.42 eV, against a gap of 2.44 eV without spin–orbit coupling.", "Within 0.3 eV of their bottom, the conduction bands have minima at M (one valley, shared by 2 bands). Valleys with a barrier of under 15 meV between them count as one. Where two bands cross, the interpolation can make the crossing look like a valley.", "The sums count the calculated bands' states within 1.2 eV of the band edges, with BoltzTraP2's limit on the Fermi function's argument (fd._FD_XMAX) set to 60. For the second set, our script finds the mean squared velocity at each energy in bins of 0.005 meV, on up to eight randomly shifted k-meshes.", "BoltzTraP2 interpolated the bands from 232 k-points that symmetry leaves distinct, and misses further points near the edges by about 1 meV. The crystal's lattice planes lie up to 8.1 Å apart, so each k-point near a band edge was put on a line of 16 across the zone, at right angles to those planes. As a check, the sums were repeated with lines of half as many, with other random shifts. That changes the given tables of Seebeck coefficients and conductivities by 2% or less, with a coefficient's size taken as at least 86 μV/K and at most 500."]}, "run_times": {"this_property": ["r²SCAN+SOC single point with band energies, 4 runs (18 atoms, 24 k-points): from 26 s (bands at 18 k-points) to 9.3 min (bands at 157 k-points) on 16 vCPUs, summing to 13 min.", "BoltzTraP2, band interpolation and Boltzmann transport, 2 runs (18 atoms, 11 bands): 11 s (108 irreducible k-points) and 12 s (232 irreducible k-points) on 4 vCPUs (AMD EPYC).", "BoltzTraP2, band interpolation and search for valleys (18 atoms, 11 bands, 81 irreducible k-points): 2 s on 4 vCPUs (AMD EPYC).", "Together these used 3.4 vCPU-hours."]}}